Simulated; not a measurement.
{"formula": "Cd3ZnTe4", "space_group": "P-43m", "property": "band gap", "method": {"name": "HSE06, without phonons or spin–orbit coupling, but for the values that name the coupling", "program": "dft", "known_error": "In our tests on 150 semiconductors to which it gave 1 to 4 eV, HSE06 missed the measured gap by 0.3 eV on average, and was up to about 1 eV too narrow in ionic ones."}, "notes": ["The change that spin–orbit coupling makes to the gap is from HSE06 made self-consistent with it.", "In our tests on 16 gaps under 4 eV, HSE06 with the coupling was 0.2 eV narrower than measured on average, and it can be 1 eV narrower in an ionic crystal."], "values": {"band_gap_eV": 1.71, "gap_type": "direct", "valence_top_at": "Γ", "conduction_bottom_at": "Γ", "least_direct_gap_eV": 1.71, "band_gap_with_spin_orbit_eV": 1.41, "least_direct_gap_with_spin_orbit_eV": 1.41}, "structure": {"cell": {"a": 6.406}, "sites": [["Cd", "3c", 0, 0.5, 0.5], ["Zn", "1a", 0, 0, 0], ["Te", "4e", 0.2393, 0.2393, 0.2393]], "relaxed_in": "r²SCAN+rVV10", "starting_structure": "a calculated one from the Alexandria database"}, "ground_state": {"method": "r²SCAN+rVV10", "program": "dft", "energy_above_hull_meV_per_atom": 8, "band_gap_eV": 1.29, "band_gap_with_spin_orbit_eV": 1.03, "magnetic_order": "none"}, "run_times": {"this_property": ["HSE06 single point with band energies (8 atoms, 54 k-points, bands at 1 k-point): 33 s on 16 vCPUs (AMD EPYC).", "HSE06 single point (8 atoms, 3×3×3 k-mesh): 9 s on 16 vCPUs (AMD EPYC).", "HSE06+SOC single point (8 atoms, 3×3×3 k-mesh): 46 s on 16 vCPUs (AMD EPYC).", "Together these used 23 vCPU-minutes."]}}